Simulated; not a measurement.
{"material": "Pt₂Ga₃ on ZnO(0001)", "family": "contacts to zinc oxide and gallium oxide", "design": {"semiconductor": "ZnO", "face": "(0001)", "contact": "Pt2Ga3"}, "name": "Pt₂Ga₃ on ZnO(0001)", "semiconductor": "ZnO", "semiconductor_face": "(0001)", "contact": "Pt2Ga3", "contact_structure": "relaxed from COD 7221119", "contact_space_group": "P-3m1", "spin": "none, so any magnetic order is left out", "terminating_element": null, "segregated_element": null, "method": "Periodic cells of alternating semiconductor and contact, each with two interfaces and its own orientation of the contact, which takes the strain. The learned potential PET-MAD chose each cell's endings and arrangement. Our DFT code then relaxed all but the semiconductor's middle in r²SCAN (PAW, 480 eV). A barrier joins r²SCAN's Fermi level to the bulk's HSE06 band edges through the electrostatic potential in that middle, with spin–orbit coupling in the valence edge. It is the named face's, and the interface energy is the mean of that face's and the opposite one's. The interface energy is against the bulk semiconductor and the strained contact, whose strain energy is the learned potential's, at the chemical potentials given, which are in the middle of any range that is left free, and against the pure element for any added atoms. That with no reservoir has each cell at the potentials that favour it least, of those that the two crystals allow. A relaxation has settled once its forces are under 0.12 eV/Å and the next step promises under 0.03 eV, or once they are under 0.35 eV/Å and two steps have gained under 0.03 eV.", "check_against_measurements": {"summary": "This method failed its comparison with measurements on such contacts. Against published electron barriers of 28 contacts on ZnO and β-Ga₂O₃, it was 0.57 eV off (root mean square), and 0.28 eV too low on average. The difference between two contacts was 0.75 eV off, which is worse than the 0.25 eV of predicting none, as it makes barriers vary with the metal far more than measured ones do. Compounds and interface energies are unchecked. That comparison came before the search was made to favour stoichiometric faces, and a rerun of most of its cases was still worse than predicting none. The calculated gaps of ZnO and β-Ga₂O₃ are only 2.50 and 4.19 eV, against a measured 3.35 (as quoted in Allen's thesis, University of Canterbury, 2008) and 4.88 (as quoted by Mock et al., Physical Review B 96, 245205, 2017), so hole barriers are probably too low. So these values are this method's, and aren't known to be a real contact's.", "properties": {}}, "notes": ["with one cell, the barrier is that of the arrangement found, and another search could give a different one", "on this polar face the barrier is rough, as the potential's slope in the semiconductor's middle is followed in a straight line to the face", "every interface is clean and at 0 K; the search lets the outer 3 to 4 Å of each crystal mix, which for a reactive metal can take up most or all of the contact, as that may be only 11 Å thick", "the search is short and can miss the lowest arrangement, and the barriers have no image lowering or band bending", "the k-mesh is shifted to leave out the zone's centre, so states at a band's very edge aren't sampled; a negative barrier means that the Fermi level lies in the band, and its size is rough", "VASP supplied the band edges' small steps from the k-mesh to the true extrema, and the spin–orbit shift", "in choosing the cells, any more or less O than a stoichiometric face has was priced at whichever end of the semiconductor's range of chemical potentials favours it least", "the search could add or remove outer atoms, so the element that meets the contact needn't be the one that usually ends this face"], "caution": "Some of these results are doubtful; see the notes after them.", "electron_barrier_eV": 0.22, "hole_barrier_eV": 2.28, "hse06_band_gap_eV": 2.5, "interface_energy_J_per_m2": 1.07, "interface_energy_with_no_reservoir_J_per_m2": 1.34, "values_are": "means over the cells", "cells_without_a_result": 0, "barrier_standard_error_eV": 0.27, "barrier_standard_error_is": "from the 0.27 eV by which such a contact's cells usually scatter", "chemical_potentials_against_the_elements_eV": {"Zn": -1.64, "O": -1.64, "Pt": -0.8, "Ga": -0.54}, "cells": [{"contact_face": "(0001)", "contact_strains_percent": [0.9, 0.9], "area_angstrom2": 63.6, "formula": "Ga40O63Pt24Zn63", "electron_barrier_eV": 0.22, "hole_barrier_eV": 2.28, "interface_energy_J_per_m2": 1.07, "rough_electron_barrier_at_the_opposite_face_eV": 0.14, "k_mesh": [4, 4, 1], "largest_force_eV_per_angstrom": 0.06, "relaxation_settled": true, "thickest_mixed_layer_angstrom": 0.0, "contact_atoms": 64, "contact_atoms_over_3.6_angstrom_from_the_semiconductors": 45, "structure_from_the_learned_potential": {"lattice_angstrom": [[-1.619, 8.415, 0.0], [-6.478, -5.61, 0.0], [0.279, -0.182, 40.563]], "species": ["Ga", "Ga", "Ga", "Ga", "Pt", "Pt", "Pt", "Pt", "Ga", "Ga", "Ga", "Ga", "O", "O", "O", "O", "O", "O", "O", "Zn", "Zn", "Zn", "Zn", "Zn", "Zn", "Zn", "O", "O", "O", "O", "O", "O", "O", "Zn", "Zn", "Zn", "Zn", "Zn", "Zn", "Zn", "O", "O", "O", "O", "O", "O", "O", "Zn", "Zn", "Zn", "Zn", "Zn", "Zn", "Zn", "O", "O", "O", "O", "O", "O", "O", "Zn", "Zn", "Zn", "Zn", "Zn", "Zn", "Zn", "O", "O", "O", "O", "O", "O", "O", "Zn", "Zn", "Zn", "Zn", "Zn", "Zn", "Zn", "O", "O", "O", "O", "O", "O", "O", "Zn", "Zn", "Zn", "Zn", "Zn", "Zn", "Zn", "O", "O", "O", "O", "O", "O", "O", "Zn", "Zn", "Zn", "Zn", "Zn", "Zn", "Zn", "Zn", "O", "O", "O", "O", "O", "O", "O", "Zn", "Zn", "Zn", "Zn", "Zn", "Zn", "O", "Zn", "O", "Zn", "O", "O", "O", "O", "Zn", "Zn", "O", "Zn", "Zn", "Zn", "Ga", "Ga", "Ga", "Ga", "Pt", "Pt", "Pt", "Pt", "Ga", "Ga", "Ga", "Ga", "Ga", "Ga", "Ga", "Ga", "Pt", "Pt", "Pt", "Pt", "Ga", "Ga", "Ga", "Ga", "Pt", "Pt", "Pt", "Pt", "Ga", "Ga", "Ga", "Ga", "Ga", "Ga", "Ga", "Ga", "Pt", "Pt", "Pt", "Pt", "Ga", "Ga", "Ga", "Ga", "Pt", "Pt", "Pt", "Pt", "Ga", "Ga", "Ga", "Ga"], "cartesian_positions_angstrom": [[-4.402, 4.498, -14.185], [-7.75, 1.676, -14.153], [-6.812, -2.451, -14.086], [-3.75, 0.389, -13.997], [-5.219, -4.407, -13.478], [-2.168, -1.494, -13.416], [-2.668, 2.639, -13.243], [-6.198, -0.099, -13.091], [-5.158, 2.306, -12.635], [-4.521, -2.105, -12.612], [-2.271, 5.086, -12.56], [-1.056, 0.639, -12.543], [-0.181, 0.112, -10.828], [-3.066, 5.474, -10.79], [-4.959, 2.733, -10.767], [-4.75, -2.685, -10.772], [-6.496, 0.018, -10.758], [-1.613, 2.796, -10.743], [-3.217, -0.01, -10.661], [-4.793, 4.637, -10.19], [-1.69, -1.041, -10.141], [-3.206, 1.841, -10.156], [-6.682, 1.881, -10.155], [-6.418, -3.63, -10.142], [-4.849, -0.776, -10.046], [-1.479, 4.561, -9.955], [-4.847, 4.671, -8.223], [-6.516, 1.883, -8.195], [-1.612, -0.973, -8.162], [-6.451, -3.728, -8.176], [-3.243, 1.885, -8.155], [-4.873, -0.92, -8.093], [-1.597, 4.667, -8.042], [-3.218, 0.009, -7.529], [-4.875, 2.801, -7.55], [-1.615, 2.765, -7.487], [-0.027, 0.012, -7.521], [-4.832, -2.805, -7.517], [-3.252, 5.592, -7.49], [-6.467, 0.044, -7.457], [-4.851, -2.808, -5.548], [-6.474, 0.012, -5.503], [-3.232, 0.002, -5.55], [-4.865, 2.807, -5.572], [-0.004, 0.006, -5.553], [-1.619, 2.796, -5.523], [-3.244, 5.607, -5.528], [-6.471, -3.739, -4.899], [-1.62, 4.67, -4.901], [-4.847, -0.937, -4.904], [-6.48, 1.887, -4.897], [-1.62, -0.934, -4.902], [-3.251, 1.868, -4.906], [-4.86, 4.665, -4.898], [-6.478, -3.74, -2.929], [-1.619, 4.675, -2.929], [-4.858, -0.935, -2.929], [-6.478, 1.87, -2.929], [-1.619, -0.935, -2.929], [-3.239, 1.87, -2.929], [-4.858, 4.675, -2.929], [-4.858, -2.805, -2.296], [-6.478, 0.0, -2.296], [-3.239, 0.0, -2.296], [-4.858, 2.805, -2.296], [0.0, 0.0, -2.296], [-1.619, 2.805, -2.296], [-3.239, 5.61, -2.296], [-4.858, -2.805, -0.316], [-6.478, 0.0, -0.316], [-3.239, 0.0, -0.316], [-4.858, 2.805, -0.316], [0.0, 0.0, -0.316], [-1.619, 2.805, -0.316], [-3.239, 5.61, -0.316], [-6.478, -3.74, 0.316], [-1.619, 4.675, 0.316], [-4.858, -0.935, 0.316], [-6.478, 1.87, 0.316], [-1.619, -0.935, 0.316], [-3.239, 1.87, 0.316], [-4.858, 4.675, 0.316], [-6.478, -3.74, 2.296], [-1.619, 4.675, 2.296], [-4.858, -0.935, 2.296], [-6.478, 1.87, 2.296], [-1.619, -0.935, 2.296], [-3.239, 1.87, 2.296], [-4.858, 4.675, 2.296], [-4.858, -2.805, 2.929], [-6.478, 0.0, 2.929], [-3.239, 0.0, 2.929], [-4.858, 2.805, 2.929], [0.0, 0.0, 2.929], [-1.619, 2.805, 2.929], [-3.239, 5.61, 2.929], [-4.853, -2.811, 4.91], [-6.488, 0.008, 4.923], [-3.239, 0.003, 4.917], [-4.871, 2.812, 4.908], [0.006, 0.011, 4.913], [-1.613, 2.814, 4.921], [-3.241, 5.601, 4.926], [-6.471, -3.734, 5.532], [-1.62, 4.676, 5.549], [-4.867, -0.945, 5.498], [-6.479, 1.879, 5.537], [-1.607, -0.935, 5.498], [-3.25, 1.886, 5.496], [-4.866, 4.669, 5.543], [-4.87, 2.802, 8.199], [-4.868, -0.963, 7.486], [-6.464, -3.719, 7.527], [-4.871, 4.66, 7.541], [-6.479, 1.889, 7.533], [-1.586, -0.924, 7.491], [-1.619, 4.676, 7.57], [-3.275, 1.897, 7.483], [-3.244, 0.006, 7.981], [-1.639, 2.762, 8.089], [-3.271, 5.628, 8.082], [-6.442, 0.02, 8.09], [-6.469, -5.579, 8.141], [-4.849, -2.804, 8.182], [-3.233, -0.007, 9.94], [-3.251, 1.762, 10.794], [-1.686, 2.757, 10.1], [-1.606, 4.651, 10.395], [-3.242, 5.642, 10.106], [-6.439, -0.001, 10.109], [-0.026, 0.099, 10.142], [-4.794, -2.783, 10.184], [-1.653, -0.898, 10.641], [-4.794, -0.855, 10.767], [-4.901, 2.748, 10.205], [-6.617, 1.847, 10.881], [-6.466, -3.603, 10.882], [-4.791, 4.619, 10.913], [-4.986, 2.064, 12.938], [-0.918, 0.577, 12.936], [-1.763, 4.811, 13.05], [-4.203, -2.242, 12.944], [-3.385, 0.142, 13.203], [-7.39, 1.532, 13.436], [-6.621, -2.702, 13.428], [-4.195, 4.37, 13.485], [-2.581, 2.447, 14.336], [-5.776, -0.343, 14.322], [-6.616, 3.872, 14.391], [-3.378, 6.713, 14.338], [-3.374, 0.136, 15.837], [-6.613, -2.671, 15.932], [-4.185, 4.347, 15.962], [-7.423, 1.544, 15.936], [-3.39, 6.712, 16.901], [-6.622, 3.879, 16.94], [-2.57, 2.443, 16.894], [-5.779, -0.327, 16.878], [-4.186, -2.189, 17.758], [-0.955, 0.605, 17.77], [-4.992, 2.0, 17.752], [-1.755, 4.812, 17.704], [-3.384, 0.142, 18.647], [-6.625, -2.649, 18.628], [-4.169, 4.345, 18.624], [-7.421, 1.52, 18.625], [-3.379, 6.684, 19.61], [-6.616, 3.88, 19.605], [-2.566, 2.476, 19.625], [-5.806, -0.33, 19.63], [-3.378, 0.142, 21.144], [-6.609, -2.66, 21.131], [-4.178, 4.346, 21.124], [-7.419, 1.536, 21.124], [-3.385, 6.698, 22.103], [-6.616, 3.882, 22.085], [-2.552, 2.461, 22.123], [-5.792, -0.332, 22.131], [-4.186, -2.183, 23.01], [-0.961, 0.612, 23.001], [-4.99, 1.994, 22.999], [-1.744, 4.808, 23.0], [-3.42, 0.159, 23.974], [-6.608, -2.632, 23.903], [-4.16, 4.324, 23.838], [-7.419, 1.517, 23.851], [-3.398, 6.7, 24.737], [-6.622, 3.871, 24.69], [-2.526, 2.453, 24.863], [-5.816, -0.321, 24.968]]}, "structure_relaxed_in_r2scan": {"lattice_angstrom": [[-1.619, 8.415, 0.0], [-6.478, -5.61, 0.0], [0.275, -0.128, 40.525]], "species": ["Ga", "Ga", "Ga", "Ga", "Pt", "Pt", "Pt", "Pt", "Ga", "Ga", "Ga", "Ga", "O", "O", "O", "O", "O", "O", "O", "Zn", "Zn", "Zn", "Zn", "Zn", "Zn", "Zn", "O", "O", "O", "O", "O", "O", "O", "Zn", "Zn", "Zn", "Zn", "Zn", "Zn", "Zn", "O", "O", "O", "O", "O", "O", "O", "Zn", "Zn", "Zn", "Zn", "Zn", "Zn", "Zn", "O", "O", "O", "O", "O", "O", "O", "Zn", "Zn", "Zn", "Zn", "Zn", "Zn", "Zn", "O", "O", "O", "O", "O", "O", "O", "Zn", "Zn", "Zn", "Zn", "Zn", "Zn", "Zn", "O", "O", "O", "O", "O", "O", "O", "Zn", "Zn", "Zn", "Zn", "Zn", "Zn", "Zn", "O", "O", "O", "O", "O", "O", "O", "Zn", "Zn", "Zn", "Zn", "Zn", "Zn", "Zn", "Zn", "O", "O", "O", "O", "O", "O", "O", "Zn", "Zn", "Zn", "Zn", "Zn", "Zn", "O", "Zn", "O", "Zn", "O", "O", "O", "O", "Zn", "Zn", "O", "Zn", "Zn", "Zn", "Ga", "Ga", "Ga", "Ga", "Pt", "Pt", "Pt", "Pt", "Ga", "Ga", "Ga", "Ga", "Ga", "Ga", "Ga", "Ga", "Pt", "Pt", "Pt", "Pt", "Ga", "Ga", "Ga", "Ga", "Pt", "Pt", "Pt", "Pt", "Ga", "Ga", "Ga", "Ga", "Ga", "Ga", "Ga", "Ga", "Pt", "Pt", "Pt", "Pt", "Ga", "Ga", "Ga", "Ga", "Pt", "Pt", "Pt", "Pt", "Ga", "Ga", "Ga", "Ga"], "cartesian_positions_angstrom": [[-4.401, 4.473, -14.109], [-7.753, 1.662, -14.082], [-6.805, -2.496, -14.013], [-3.76, 0.353, -13.901], [-5.2, -4.421, -13.428], [-2.165, -1.495, -13.383], [-2.643, 2.622, -13.194], [-6.214, -0.114, -13.063], [-5.13, 2.295, -12.655], [-4.528, -2.085, -12.639], [-2.26, 5.094, -12.594], [-1.06, 0.652, -12.588], [-0.182, 0.13, -10.855], [-3.065, 5.482, -10.817], [-4.966, 2.728, -10.786], [-4.754, -2.68, -10.798], [-6.498, 0.03, -10.703], [-1.635, 2.807, -10.696], [-3.221, -0.017, -10.609], [-4.792, 4.642, -10.228], [-1.671, -1.031, -10.149], [-3.219, 1.837, -10.134], [-6.682, 1.9, -10.156], [-6.43, -3.622, -10.155], [-4.857, -0.789, -10.029], [-1.493, 4.583, -9.952], [-4.847, 4.674, -8.246], [-6.516, 1.895, -8.188], [-1.606, -0.972, -8.164], [-6.45, -3.725, -8.18], [-3.249, 1.886, -8.133], [-4.875, -0.924, -8.072], [-1.601, 4.672, -8.029], [-3.215, 0.005, -7.537], [-4.878, 2.813, -7.55], [-1.612, 2.771, -7.494], [-0.027, 0.02, -7.521], [-4.83, -2.81, -7.521], [-3.258, 5.593, -7.496], [-6.47, 0.051, -7.463], [-4.85, -2.81, -5.547], [-6.474, 0.015, -5.5], [-3.23, 0.001, -5.549], [-4.865, 2.81, -5.567], [-0.005, 0.006, -5.549], [-1.617, 2.796, -5.523], [-3.246, 5.607, -5.529], [-6.471, -3.737, -4.901], [-1.619, 4.672, -4.906], [-4.846, -0.936, -4.911], [-6.48, 1.889, -4.9], [-1.62, -0.933, -4.904], [-3.25, 1.868, -4.912], [-4.86, 4.667, -4.898], [-6.478, -3.74, -2.929], [-1.619, 4.675, -2.929], [-4.858, -0.935, -2.929], [-6.478, 1.87, -2.929], [-1.619, -0.935, -2.929], [-3.239, 1.87, -2.929], [-4.858, 4.675, -2.929], [-4.858, -2.805, -2.296], [-6.478, 0.0, -2.296], [-3.239, 0.0, -2.296], [-4.858, 2.805, -2.296], [0.0, 0.0, -2.296], [-1.619, 2.805, -2.296], [-3.239, 5.61, -2.296], [-4.858, -2.805, -0.316], [-6.478, 0.0, -0.316], [-3.239, 0.0, -0.316], [-4.858, 2.805, -0.316], [0.0, 0.0, -0.316], [-1.619, 2.805, -0.316], [-3.239, 5.61, -0.316], [-6.478, -3.74, 0.316], [-1.619, 4.675, 0.316], [-4.858, -0.935, 0.316], [-6.478, 1.87, 0.316], [-1.619, -0.935, 0.316], [-3.239, 1.87, 0.316], [-4.858, 4.675, 0.316], [-6.478, -3.74, 2.296], [-1.619, 4.675, 2.296], [-4.858, -0.935, 2.296], [-6.478, 1.87, 2.296], [-1.619, -0.935, 2.296], [-3.239, 1.87, 2.296], [-4.858, 4.675, 2.296], [-4.858, -2.805, 2.929], [-6.478, 0.0, 2.929], [-3.239, 0.0, 2.929], [-4.858, 2.805, 2.929], [0.0, 0.0, 2.929], [-1.619, 2.805, 2.929], [-3.239, 5.61, 2.929], [-4.854, -2.813, 4.899], [-6.489, 0.006, 4.91], [-3.239, 0.002, 4.907], [-4.87, 2.811, 4.898], [0.008, 0.009, 4.902], [-1.614, 2.813, 4.909], [-3.24, 5.598, 4.912], [-6.473, -3.734, 5.536], [-1.62, 4.676, 5.558], [-4.869, -0.945, 5.501], [-6.477, 1.877, 5.542], [-1.606, -0.937, 5.5], [-3.248, 1.887, 5.501], [-4.864, 4.669, 5.549], [-4.87, 2.803, 8.209], [-4.872, -0.963, 7.473], [-6.473, -3.72, 7.512], [-4.867, 4.663, 7.529], [-6.478, 1.883, 7.521], [-1.586, -0.928, 7.475], [-1.62, 4.675, 7.552], [-3.274, 1.898, 7.472], [-3.243, 0.005, 7.986], [-1.642, 2.77, 8.116], [-3.264, 5.629, 8.11], [-6.448, 0.013, 8.113], [-6.468, -5.581, 8.148], [-4.852, -2.806, 8.185], [-3.23, -0.012, 9.928], [-3.263, 1.75, 10.805], [-1.701, 2.76, 10.104], [-1.607, 4.653, 10.513], [-3.236, 5.658, 10.106], [-6.435, -0.006, 10.107], [-0.01, 0.092, 10.125], [-4.812, -2.796, 10.162], [-1.647, -0.882, 10.662], [-4.784, -0.867, 10.761], [-4.894, 2.766, 10.19], [-6.614, 1.848, 10.904], [-6.473, -3.604, 10.896], [-4.784, 4.627, 10.926], [-4.994, 2.037, 12.934], [-0.939, 0.56, 12.905], [-1.774, 4.783, 13.077], [-4.197, -2.26, 12.923], [-3.396, 0.132, 13.256], [-7.391, 1.542, 13.477], [-6.614, -2.724, 13.451], [-4.201, 4.372, 13.517], [-2.582, 2.467, 14.377], [-5.782, -0.344, 14.375], [-6.608, 3.891, 14.431], [-3.362, 6.717, 14.392], [-3.372, 0.126, 15.865], [-6.627, -2.657, 15.963], [-4.169, 4.348, 15.999], [-7.434, 1.53, 15.977], [-3.393, 6.708, 16.963], [-6.634, 3.878, 16.976], [-2.584, 2.411, 16.932], [-5.768, -0.347, 16.928], [-4.178, -2.187, 17.775], [-0.948, 0.611, 17.786], [-4.996, 2.006, 17.797], [-1.752, 4.809, 17.78], [-3.383, 0.157, 18.714], [-6.622, -2.643, 18.684], [-4.166, 4.344, 18.665], [-7.411, 1.52, 18.67], [-3.38, 6.694, 19.634], [-6.619, 3.876, 19.631], [-2.559, 2.471, 19.651], [-5.794, -0.332, 19.661], [-3.376, 0.145, 21.198], [-6.603, -2.649, 21.177], [-4.181, 4.351, 21.159], [-7.421, 1.545, 21.164], [-3.398, 6.715, 22.137], [-6.609, 3.899, 22.122], [-2.53, 2.469, 22.16], [-5.786, -0.313, 22.179], [-4.186, -2.185, 23.001], [-0.955, 0.612, 22.983], [-4.983, 1.99, 23.005], [-1.741, 4.799, 23.012], [-3.424, 0.152, 24.045], [-6.591, -2.645, 23.969], [-4.158, 4.294, 23.882], [-7.434, 1.502, 23.891], [-3.395, 6.684, 24.73], [-6.615, 3.85, 24.695], [-2.525, 2.456, 24.868], [-5.821, -0.312, 24.962]]}}], "notes_on_the_results": {"notes": ["at electron barriers under 0.37 eV the Fermi level is inside r²SCAN's own conduction band, whose electrons may hold the barrier up", "the search could add or remove atoms at the chemical potentials given, as if from a reservoir, and the interface energy includes what that gained; had the two crystals been their only source, with pure elements left over, the same cells would give 1.34 J/m², or less if those elements reacted in turn"]}, "run_times": ["structure search with the learned potential PET-MAD (190 atoms): 965 s on 16 vCPUs (AMD EPYC).", "r²SCAN relaxation in our DFT code (190 atoms): 236 s on 16 vCPUs (Intel Xeon).", "r²SCAN single point in our DFT code (190 atoms): 835 s on 60 vCPUs (Intel Xeon)."]}